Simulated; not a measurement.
{"formula": "Li2W2O7", "space_group": "P-1", "property": "elastic stiffness", "method": {"name": "r²SCAN, from the stresses under strains of about 1% with the atoms relaxed, at 0 K", "program": "dft", "known_error": "In our tests of r²SCAN on semiconductors and insulators without moments, the bulk modulus was typically 6% from the measured one (167 crystals), and the shear modulus 4%, mostly too high (57)."}, "notes": ["The constants are the independent ones, in Voigt's notation, with x along a and y in the plane of a and b.", "The first three moduli are a polycrystal's, as Hill's means of Reuss's and Voigt's bounds, and they give the sound speeds and the Debye temperature. The hydrostatic bulk modulus is a single crystal's, in the limit of zero pressure. The minimum conductivity is Cahill's estimate of what vibrations alone would carry in the same solid fully disordered, at high temperature, and isn't the crystal's.", "An elastically stable crystal can still have unstable vibrations.", "The values leave out spin–orbit coupling.", "The remaining notes are on the crystal's structure and ground state.", "In a wide-gap oxide of Ti, V, Nb, Ta, Mo or W, the gap in r²SCAN is typically 0 to 15% below the measured edge of absorption, by our tests."], "values": {"bulk_modulus_GPa": 63.6, "shear_modulus_GPa": 29.8, "young_modulus_GPa": 77.3, "poisson_ratio": 0.3, "elastically_stable": true, "elastic_constants_GPa": {"C11": 140, "C12": 41.1, "C13": 32.6, "C22": 111, "C23": 52.2, "C33": 85.6, "C44": 32.8, "C55": 39.1, "C66": 26.1, "C14": -0.3, "C15": 6.8, "C16": -3.5, "C24": 9.2, "C25": 4.1, "C26": 2.1, "C34": 5.2, "C35": -5.9, "C36": -7.9, "C45": -2.0, "C46": -0.4, "C56": -13.6}, "density_g_per_cm3": 6.03, "hydrostatic_bulk_modulus_GPa": 61.8, "bulk_modulus_bounds_GPa": [61.8, 65.4], "shear_modulus_bounds_GPa": [25.9, 33.6], "universal_anisotropy_index": 1.5, "bulk_over_shear_modulus": 2.14, "young_moduli_along_x_y_z_GPa": [120, 68.7, 51.7], "linear_compressibilities_along_x_y_z_per_TPa": [4.14, 3.57, 8.47], "longitudinal_sound_speed_km_per_s": 4.14, "transverse_sound_speed_km_per_s": 2.22, "mean_sound_speed_km_per_s": 2.48, "debye_temperature_K": 320, "minimum_lattice_thermal_conductivity_W_per_m_K": 0.89}, "structure": {"cell": {"a": 5.06, "b": 7.05, "c": 8.33, "alpha": 69.66, "beta": 77.45, "gamma": 84.83}, "sites": [["Li", "2i", 0.1409, 0.5024, 0.2667], ["Li", "2i", 0.3094, 0.2393, 0.9046], ["W", "2i", 0.1873, 0.9508, 0.3354], ["W", "2i", 0.3017, 0.7465, 0.822], ["O", "2i", 0.0497, 0.1065, 0.1323], ["O", "2i", 0.0798, 0.7119, 0.3679], ["O", "2i", 0.1789, 0.5216, 0.8201], ["O", "2i", 0.1801, 0.9144, 0.5749], ["O", "2i", 0.353, 0.2523, 0.2999], ["O", "2i", 0.3554, 0.6868, 0.0362], ["O", "2i", 0.4608, 0.0622, 0.766]], "relaxed_in": "r²SCAN", "starting_structure": "a measured one from the Crystallography Open Database"}, "ground_state": {"method": "r²SCAN", "program": "dft", "energy_above_hull_meV_per_atom": 0, "magnetic_order": "none"}, "run_times": {"this_property": ["r²SCAN relaxation in a fixed cell for the elastic constants, 4 runs (22 atoms, 72 k-points): from 15 s (6 steps) to 28 s (8 steps) on 16 vCPUs, summing to 96 s.", "r²SCAN relaxation in a fixed cell for the elastic constants, 4 runs (22 atoms, 72 k-points): from 4 s (7 steps) to 4 s (8 steps) on one H100 GPU, summing to 15 s.", "r²SCAN relaxation in a fixed cell for the elastic constants, 5 runs (22 atoms, 72 k-points): from 39 s (2 steps) to 3.7 min (8 steps) on 4 vCPUs, summing to 7.4 min.", "Together these used 55 vCPU-minutes and 15 s of an H100."]}}